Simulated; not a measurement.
{"formula": "CuAsTe2", "space_group": "Pnma", "property": "electric field gradients and quadrupole couplings", "method": {"name": "r²SCAN+rVV10", "program": "dft", "known_error": "In our tests on 74 crystals, 83 quadrupole couplings of various elements lay typically 10% from the measured ones, and within 25% four times in five, though small ones can be far off."}, "notes": ["The gradients are for atoms at rest. Vzz is the tensor's principal value of largest size. A coupling is the size of eQVzz/h, for the isotope's tabulated quadrupole moment Q (Stone, IAEA, INDC(NDS)-0833, 2021). A site's number counts its element's sites in the structure's order.", "Spin–orbit coupling is left out, which can move the gradients at and beside Te. In our tests it moved some heavy elements' by next to nothing, and Bi's in Bi₂Se₃ by over half.", "The remaining notes are on the crystal's structure and ground state.", "r²SCAN+rVV10 puts Cu's and Ag's filled d levels too high, so such a compound's gap is typically 0.6 to 1.1 eV too narrow, and can close."], "caution": "The crystal's structure or ground state is in some doubt; see the notes after the results.", "structure": {"cell": {"a": 6.639, "b": 4.127, "c": 15.531}, "sites": [["As", "4c", 0.2468, 0.25, 0.0653], ["Cu", "4c", 0.2441, 0.25, 0.8283], ["Te", "4c", 0.1384, 0.25, 0.4083], ["Te", "4c", 0.3631, 0.25, 0.6727]], "relaxed_in": "r²SCAN+rVV10", "starting_structure": "a guess, made by putting other elements into a structure that a learned potential had relaxed, and scaling its cell"}, "values": {"sites": {"As": {"Vzz_1e21_V_per_m2": -11.5, "asymmetry": 0.11, "isotope": "75As", "quadrupole_coupling_size_MHz": 86.8, "highest_NQR_line_MHz": 43.5}, "Cu": {"Vzz_1e21_V_per_m2": -0.69, "asymmetry": 0.4, "Vzz_axis": "at 59° to its shortest bond (to Te)", "isotope": "63Cu", "quadrupole_coupling_size_MHz": 3.66, "highest_NQR_line_MHz": 1.88}, "Te1": {"Vzz_1e21_V_per_m2": 50.2, "asymmetry": 0.11}, "Te2": {"Vzz_1e21_V_per_m2": -39.5, "asymmetry": 0.47}}}, "ground_state": {"method": "r²SCAN+rVV10", "program": "dft", "energy_above_hull_meV_per_atom": 39, "magnetic_order": "none"}, "notes_on_the_results": {"notes": ["By Löwdin's projections, Cu's d orbitals hold 9.80 electrons, and dxy + dx²−y² − (dxz + dyz)/2 − dz² is −0.02, with z along the axis of Vzz. These counts move charge from anions to cations, so they compare only between sites with like neighbours, and to about 0.03 electron. A positive imbalance makes Vzz more positive, but uneven p orbitals, which aren't counted, often outweigh it.", "The remaining notes are on the crystal's structure and ground state.", "The ground state's band edges weren't searched for again with spin–orbit coupling, so its gap with that may be too wide."]}, "run_times": {"this_property": ["r²SCAN+rVV10 single point with electric field gradients (16 atoms, 100 k-points): 16 s on 16 vCPUs (AMD EPYC).", "r²SCAN+rVV10 single point (16 atoms, 100 k-points): 20 s on 16 vCPUs (AMD EPYC).", "Together these used 9.6 vCPU-minutes."]}}